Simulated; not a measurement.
{"formula": "CoO", "space_group": "P6_3mc", "property": "quasiparticle band gap", "method": {"name": "G₀W₀ from r²SCAN, without phonons or spin–orbit coupling, but for the values that name the coupling", "program": "VASP 6.6.1", "known_error": "In our tests on 16 magnetic insulators of 3d metals, G₀W₀ from r²SCAN missed the measured gap, mostly an optical one, by 0.35 eV on average and by 1.1 at worst, and was usually too narrow."}, "notes": ["The d orbitals of Co are filled as in the ground state, but neither r²SCAN nor G₀W₀ has a U.", "Whether the gap is direct is judged in the zone of the magnetic cell, which is 4 times as large as the crystal's primitive cell and folds its bands.", "VASP gives the quasiparticle levels, in the ground state's magnetic order, and our own scripts extrapolate them in k-points and basis and interpolate them between k-points.", "The remaining notes are on the crystal's structure and ground state.", "A non-collinear magnetic order, of which none was calculated, may be lower.", "r²SCAN+U can choose the wrong magnetic order, or give one to a crystal that really has none."], "caution": "The crystal's structure or ground state is in some doubt; see the notes after the results.", "structure": {"cell": {"a": 3.246, "c": 5.233}, "sites": [["Co", "2b", "1/3", "2/3", 0], ["O", "2b", "1/3", "2/3", 0.3799]], "relaxed_in": "r²SCAN+U (U = 2.3 eV on Co)", "starting_structure": "a calculated one from the Materials Project"}, "values": {"band_gap_eV": 1.05, "gap_type": "direct", "least_direct_gap_eV": 1.05, "numerical_error_eV": 0.1, "band_gap_with_spin_orbit_eV": 1.04, "band_gap_in_r²SCAN_eV": 0.5, "quasiparticle_weight_at_valence_top": 0.64, "quasiparticle_weight_at_conduction_bottom": 0.78}, "ground_state": {"method": "r²SCAN+U", "program": "our DFT code", "energy_above_hull_meV_per_atom": 0, "band_gap_eV": 1.33, "magnetic_order": "antiferromagnetic"}, "notes_on_the_results": {"notes": ["By their charge within the atoms' spheres, the states at the top are 74% Co d and 17% O p, and those at the bottom 17% O s and 13% Co s. At the bottom, most of the charge lies between the spheres. At the k-points that were calculated, the lowest empty level with 35% or more of its charge in d orbitals lies 0.92 eV above the bottom. It has 76% in them, with most on Co. In r²SCAN that margin is 0.56 eV. In these runs r²SCAN's own gap is 0.50 eV. The electrons' permittivity ε∞, in the RPA on r²SCAN's orbitals, is 6.1 on the finest mesh. The quasiparticles' weights Z are 0.64 at the top and 0.78 at the bottom.", "Convergence: meshes of 8 and 12 k-points, with the screening and the empty bands cut off at 100 eV, put the two edge states 0.72 eV apart. Extrapolating the mesh changes that by +0.01 eV, and extrapolating the basis by +0.32 eV. These steps are numerical, and only their sum is G₀W₀'s gap. The basis's effect was found on a coarse mesh, with cutoffs of up to 310 eV, and carried to these states by a fit on their orbitals. The gap's numerical error is about ±0.10 eV, mostly from the basis.", "With spin–orbit coupling and the spins along c, the gap is 1.04 eV and the lowest empty d level lies 0.91 eV above the bottom. The shifts are those of like states in self-consistent r²SCAN+U, at the edges' k-points and others near them in energy. That run has a U of 4 eV, starts from the collinear filling of the d orbitals, and tries no other.", "The remaining notes are on the crystal's structure and ground state.", "The lowest calculated mixture of competing phases rests on the fitted energy of Co, with which that metal's compounds are usually off by 0.1 eV for each of its atoms, and seldom by over 0.3. Alloys and other metal-rich compounds of Co are left out in r²SCAN+U, and one of them might lower the mixture."]}, "run_times": {"this_property": ["Our DFT code, r²SCAN+U single point with band energies (16 atoms, 288 k-points, bands at 3 k-points, spin-polarised): 33 s on 4 vCPUs (AMD EPYC 9R45)."]}}